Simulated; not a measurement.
{"formula": "LaScO3", "space_group": "Pnma", "property": "point defect", "of": {"defect": "interstitial Sc"}, "method": {"name": "r²SCAN supercell at one k-point, searched from several starting structures in PBEsol, relaxed in VASP, given its energies by single points in our DFT code, corrected for its size, and set against HSE06's band edges", "program": "VASP 6.6.1 for the supercells' structures, with our DFT code for their energies, our DFT code for the band edges and the permittivity, and pydefect 0.10.1 for the correction", "known_error": "This sort of defect wasn't checked systematically, but donors' levels deeper than 0.1 eV were 0.4 eV from measured ones on average, and anion vacancies' 0.6 eV; formation energies were 0.5 eV off for Schottky and Frenkel pairs, nearly all in halides, and a like calculation of neutral oxygen vacancies was 0.8 eV off. All those tests but the oxygen vacancies' had VASP's energies for the supercells, and not our DFT code's. The cells weren't relaxed again in our DFT code, which would usually change the energies only slightly. A capture's relaxation and emission peak are more sensitive to that."}, "notes": ["Charges from +3 to −1 were calculated, in a supercell of 80 atoms whose images lie 11.4 Å apart. There, at one mean-value k-point, away from Γ, VASP relaxed 16 defect structures with PBEsol, and then, with r²SCAN, the best at each charge that the defect held. A relaxation stops, often at its first step in the second functional, once it is predicted to gain under 4 meV more in the first or 8 meV in the second, and that gain is counted. One that runs out of steps may have up to 50 meV left. The size correction (after Kumagai and Oba) uses a static permittivity of 29 to 31 by axis.", "The remaining notes are on the crystal's structure and ground state.", "The gap in r²SCAN is typically 20 to 30% too narrow, by our tests."], "caution": "Some of these results are doubtful; see the notes after them.", "values": {"host_band_gap_eV": 5.85, "stable_charges": [3, 2, 1, 0, -1], "transition_levels": [{"charges": "+3/+2", "above_valence_band_eV": 4.3, "below_conduction_band_eV": 1.54}, {"charges": "+2/+1", "above_valence_band_eV": 4.7, "below_conduction_band_eV": 1.15}, {"charges": "+1/0", "above_valence_band_eV": 4.97, "below_conduction_band_eV": 0.87}, {"charges": "0/-1", "above_valence_band_eV": 5.53, "below_conduction_band_eV": 0.32}], "formation_energy_with_fermi_level_at_valence_band_top_eV": {"+3": -8.2, "+2": -3.9, "+1": 0.8, "0": 5.78, "-1": 11.31}, "formation_energy_with_fermi_level_in_mid_gap_eV": 0.57, "growth_for_these_energies": {"favours_the_defect": "most", "chemical_potentials_from_elements_at_0_K_eV": {"Sc": -0.12}, "in_equilibrium_with": ["elemental La", "solid Sc₂O₃ from the Materials Project"]}, "opposite_growth": {"chemical_potentials_from_elements_at_0_K_eV": {"Sc": -8.31}, "in_equilibrium_with": ["O₂ gas at 1000 K and 1 bar", "solid La₂O₃ from the Materials Project"], "adds_to_formation_energy_eV": 8.18}, "unpaired_electrons": {"+3": 0, "+2": 1, "+1": 0, "0": 1, "-1": 0}, "capture_of_a_carrier": {"charge_before": 2, "captures": "hole", "zero_phonon_line_eV": 4.3, "relaxation_energy_eV": null, "mean_phonon_energy_meV": null, "huang_rhys_factor": null, "classical_barrier_to_nonradiative_capture_eV": null, "emission_peak_if_radiative_eV": null, "emission_width_at_300_K_eV": null}}, "structure": {"cell": {"a": 5.796, "b": 8.097, "c": 5.678}, "sites": [["La", "4c", 0.0438, 0.25, 0.4891], ["Sc", "4a", 0, 0, 0], ["O", "4c", 0.4679, 0.25, 0.598], ["O", "8d", 0.2042, 0.5522, 0.7043]], "relaxed_in": "r²SCAN", "starting_structure": "a measured one from the Crystallography Open Database"}, "ground_state": {"method": "r²SCAN", "program": "our DFT code", "energy_above_hull_meV_per_atom": 0, "magnetic_order": "none"}, "notes_on_the_results": {"notes": ["Aligned by the mean electrostatic potential, HSE06's valence-band top lies 0.70 eV below r²SCAN's, and its conduction-band bottom 0.62 eV above r²SCAN's, whose gap is 4.53 eV with the supercell's settings. Unless it is said below, a deep level stays put while those edges move, so its depth changes by that edge's shift.", "The formation energies and levels are from single points in our DFT code with r²SCAN, at the same k-point, on the structures that VASP relaxed: the perfect cell's and the defect's at charges of +3, +2, +1, 0 and −1. The elements' energies are our DFT code's too, as the chemical potentials are. The structures, the spins, the orbitals that decide which states count and the relaxation that follows a capture are VASP's. So are r²SCAN's own gap and band edges above, and the energy by which the perfect crystal traps a carrier, which therefore compares only roughly with the energies here.", "At a charge of +3, it has 5 O at 1.90 to 2.25 Å, and one La atom has moved 0.7 Å away from it. At a charge of +2, with one unpaired electron and 51% of the atoms' spin on one Sc, it has 5 O at 1.98 to 2.29 Å, and one La atom has moved 0.7 Å away from it. At a charge of +1, it has 5 O at 1.97 to 2.27 Å, and one La atom has moved 0.8 Å away from it. At a charge of 0, with one unpaired electron and 75% of the atoms' spin on three Sc and one La, it has 5 O at 2.05 to 2.26 Å, and one La atom has moved 0.8 Å away from it. At a charge of −1, it has 5 O at 2.10 to 2.36 Å and 1 La at 2.32 Å, and one La atom has moved 1.3 Å away from it.", "From its element at 0 K, whatever else that would form, it costs 0.12 eV less.", "At a charge of +2 the defect can capture a hole from the valence-band top, which frees 4.30 eV. The energy that the atoms then give to phonons is too sensitive to the small forces that were left on the initial structure, so it isn't given, and nor is what follows from it. Any error in HSE06's gap passes into these energies. The hole is taken from its band's edge, though by this method it first traps itself in this crystal, by 0.35 eV, which would lower the zero-phonon line by as much.", "Where Sc has a partly filled d or f shell, its levels are less sure, since r²SCAN misplaces such a shell. Much of the conduction-band bottom lies on La, whose 4f levels r²SCAN misplaces, so the defect's levels are less sure than usual.", "O₂ is taken as no richer than at 1000 K and 1 bar, and all else is at 0 K. With the Fermi level less than 2.73 eV above the valence-band top its energy is below zero, so it would form until it had pushed the Fermi level back.", "The level (0/−1) lies inside r²SCAN's own conduction band, and would leave the gap if it moved with that edge to HSE06's. Each charge's spin was chosen in PBEsol, at a k-point that splits degenerate levels, so a higher one may be the true one. Only its likeliest places were calculated, so a lower one may have been missed. Only the nearest neighbours are listed, so longer bonds may be left out. HSE06 often makes so wide a gap too narrow, by a few tenths of an eV or, in the widest, by over 2 eV, so levels may lie further from one edge or both than is given, and one just inside the true gap may be missed. The edges' error also passes into the formation energies of charged states, and of those with a shallow or localised carrier."]}, "run_times": {"this_property": ["Our DFT code, r²SCAN single point, 7 runs: from 10 s (20 atoms, 36 k-points) to 2.7 min (81 atoms, 1 k-point, spin-polarised, charged cell) on 4 vCPUs, summing to 9.1 min.", "Our DFT code, HSE06 single point with band energies (20 atoms, 24 k-points, bands at 4 k-points): 71 s on 16 vCPUs (AMD EPYC).", "Our DFT code, r²SCAN single point with band energies (20 atoms, 90 k-points, bands at 4 k-points): 12 s on 4 vCPUs (AMD EPYC).", "Our DFT code, r²SCAN DFPT Γ-point phonons, permittivity and Born charges with their ground state (20 atoms, 36 k-points, further k-points of its own for the field's response): 31 s on 16 vCPUs (AMD EPYC).", "pydefect, finite-size charge corrections, 19 runs: 2 to 3 s each on 4 vCPUs (AMD EPYC), summing to 44 s.", "Its runs, timed or not, include those on the perfect crystal, and any on an element, but not those behind its hull of competing phases."]}}